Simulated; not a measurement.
{"molecule": "TaClBr4", "what": "How tetrabromochlorotantalum ionises, takes up an electron and breaks into ions, in the gas", "formula": "Br4ClTa", "about": "Each species is calculated as one molecule in vacuum, in its lowest form found. Molecules are chosen to fill series, and some have never been made.", "series": ["The ions of MClBr4, in the gas", "The ions of TaCl₅₋ₙBrₙ, in the gas", "The ions of TaClBrₙ, in the gas", "Ions by the loss of Cl from MClBr4, in the gas", "Ions by the loss of Cl from TaCl₅₋ₙBrₙ, in the gas", "Ions by the loss of Cl from TaClBrₙ, in the gas", "Ions by the loss of Br from MClBr4, in the gas", "Ions by the loss of Br from TaCl₅₋ₙBrₙ, in the gas", "Ions by the loss of Br from TaClBrₙ, in the gas"], "method": {"program": "PySCF 2.15.1, with density fitting. Our own code converges most of its orbitals, by direct minimisation, moves the atoms, and does some of its sums in a faster order.", "structures": "Relaxed in ωB97X-D3(BJ) and def2-TZVP (def2-SVP on C and H past 12 atoms), with core potentials beyond Kr, and with diffuse s and p functions for an anion. Differences of its forces gave the harmonic vibrations. Hirshfeld's charges and spins rest on spherical, spin-restricted Hartree–Fock atoms in their ground configurations, with fractional fillings.", "search": "A neutral's shapes, conformers and spins were searched with the learned potential OrbMol-v2, and then with DFT. Each ion was relaxed in its likely spins, first in def2-SVP, from the neutral's structure, from forms that the potential proposed and, with up to 8 atoms, from stretched and bent ones. It's the lowest form that any start reached, even if its bonds changed. Other isomers weren't searched for, and may lie lower. For TaClBr4⁺, a low form with other bonds that the search had passed over was then tried in ωB97M-V. Whatever its spin, such a further form is given only if, with the shared terms, it's over 0.05 eV below the first in ωB97M-V, and below it in another functional too.", "energies": "Differences of single points on those structures, with all electrons and scalar relativity (X2C), in x2c-TZVPPall with diffuse s, p and d functions (on H, x2c-TZVPall with a diffuse s). Each electronic state is the lowest found in ωB97X-D3(BJ), and the other methods start from it. Open shells are unrestricted, and so is a singlet where that was found to lower it. The main method is ωB97M-V, whose VV10 term is added after convergence, and B2GP-PLYP is a double hybrid. Each species has the spin that is lowest in ωB97M-V, unless all three other functionals put another lower. PBE0, and r²SCAN more so, tend to spread a hole or an extra electron too widely, which makes such ions too stable. An anion counts only if it holds its electron, in ωB97M-V and at its own structure, since the energy of one that doesn't depends on the basis.", "CCSD(T)": "On BHandHLYP's determinant of the same state, in x2c-QZVPPall with diffuse s to f functions (on H, x2c-TZVPPall with diffuse s and p). The empty orbitals are cut to the natural ones with fillings over about 10⁻⁴, and MP2 adds the rest. The valence is correlated, with the outer core of groups 1 to 12 and the filled d shell of groups 13 and 14. It isn't extrapolated to a complete basis.", "shared_terms": "Every method's value includes the same spin–orbit shift, from two-component X2C with Boettger's screening, in a split-valence basis, with 30% exact and 70% non-collinear Slater exchange, whose spin part is scaled where a transition metal's spin would otherwise change. In tests that scaling itself lowered a state by up to 0.14 eV (2% of an ionisation energy), and which states had it isn't recorded. The shift can also miss much of a degenerate level's lowering, which matters most in small radicals of heavy metals. Adiabatic values and thresholds are for 0 K, with the same unscaled zero-point energies. Vertical ones have none. An affinity is positive where the anion lies below the neutral.", "neutrals_whose_search_was_refined_in_PBE0-D3(BJ)_in_dft": ["TaBr4"]}, "checks_against_measurements": ["On 24 measured vertical ionisation energies of transition metals' compounds (d⁰ and d¹⁰ halides and oxides, metallocenes and two carbonyls), ωB97M-V is off by a mean of 0.22 eV (2.3%), which passes the limit of 5% that was set beforehand, as do its trends. It had no case like this one, so this counts as unchecked.", "On 23 measured adiabatic ionisation energies of transition metals' compounds (small oxides, carbonyls, Cp compounds and three monofluorides), ωB97M-V is off by a mean of 0.22 eV (2.9%), which passes the limit of 5% that was set beforehand, as do its trends. It had no case like this one, so this counts as unchecked.", "On 36 measured adiabatic electron affinities of transition metals' compounds (mostly oxides and carbonyls, with only two halides), ωB97M-V is off by a mean of 0.20 eV (9.8%), which passes the limit of 12% that was set beforehand, as do its trends. It had no case like this one, so this counts as unchecked.", "On 14 measured vertical detachment energies (two thirds of them of metal halides' closed-shell anions), ωB97M-V is off by a mean of 0.13 eV (2.7%), but that is too few to judge. It gave no value for 1 more. Its mean signed error is -2.0%, and its largest is 0.22 eV. Its differences between related molecules are 17% off, and 5 of the 5 that are clearly not zero have the right sign. The other methods' mean errors are PBE0-D3(BJ) 11.1% on 14, r²SCAN-D4 15.0% on 14, B2GP-PLYP-D3(BJ) 5.4% on 14, CCSD(T) 1.2% on 14.", "On 16 measured thresholds of dissociative ionisation (of halomethanes, three hydrides and three carbonyls), ωB97M-V is off by a mean of 0.25 eV (2.1%), which passes the limit of 3% that was set beforehand, as do its trends. It had no case like this one, so this counts as unchecked.", "Vertical affinities and the other thresholds have no check of their own."], "check_of_the_search": "120 of these molecules, of up to 25 atoms, were drawn at random and calculated again from other starts, with twice the search. Of 63 main-group ones, 59 kept their ionisation energies and adiabatic affinity within 0.05 eV (about 0.5% of an ionisation energy), and in 1 a value changed by over 0.2 eV or only one search found the ion. Of 57 with a transition metal, 54 kept their ionisation energies and adiabatic affinity within 0.05 eV (about 0.5% of an ionisation energy), and in none a value changed by over 0.2 eV or only one search found the ion.", "check_in_a_second_code": "Psi4 1.11 repeated ωB97M-V's single points for 56 small molecules drawn at random, from its own first guess and with no search for the electronic state. Of 99 adiabatic ionisation energies and affinities, 88 agree within 0.02 eV (about 0.2% of an ionisation energy, or 1% of an affinity), and 9 differ by over 0.1 eV. In 8 of those Psi4's total energies are the higher, as they would be if it stopped in a higher state. The median difference is 0.3 meV. ", "ionisation": {"vertical_ionisation_energy": {"eV": {"ωB97M-V": 10.23, "PBE0-D3(BJ)": 9.91, "r²SCAN-D4": 9.68, "B2GP-PLYP-D3(BJ)": 10.12, "CCSD(T)": 10.19}, "agreement": "They agree on its sign, and span 0.55 eV (5% of ωB97M-V's).", "of_which_eV": {"spin–orbit": -0.12}}, "adiabatic_ionisation_energy": {"the_ion_is": "rearranged", "eV": {"ωB97M-V": 9.36, "PBE0-D3(BJ)": 9.21, "r²SCAN-D4": 9.2, "B2GP-PLYP-D3(BJ)": 9.3, "CCSD(T)": 9.38}, "agreement": "They agree on its sign, and span 0.18 eV (2% of ωB97M-V's).", "of_which_eV": {"zero-point": 0.0, "spin–orbit": -0.02}}, "the_ion's_relaxation_from_the_neutral's_structure_in_ωB97M-V_eV": -0.97, "the_orbital_that_is_emptied_in_ωB97M-V": {"percent_on": {"Br 4p": 98}, "rms_radius_Å": 2.2, "without_that_electron_it_is_a": "doublet"}, "notes": ["TaClBr4⁺ has 1 new Br–Br contact at a bonding distance (2.76 Å).", "A spectrum is unlikely to show the adiabatic value, since that form is so unlike the neutral, and a barrier may lie between them."]}, "attachment": {"vertical_electron_affinity": {"eV": {"ωB97M-V": 2.67, "PBE0-D3(BJ)": 2.43, "r²SCAN-D4": 2.26, "B2GP-PLYP-D3(BJ)": 2.32, "CCSD(T)": 2.47}, "agreement": "They agree on its sign, and span 0.41 eV (15% of ωB97M-V's).", "of_which_eV": {"spin–orbit": 0.12}}, "adiabatic_electron_affinity": {"eV": {"ωB97M-V": 2.96, "PBE0-D3(BJ)": 2.69, "r²SCAN-D4": 2.54, "B2GP-PLYP-D3(BJ)": 2.6, "CCSD(T)": 2.8}, "agreement": "They agree on its sign, and span 0.42 eV (14% of ωB97M-V's).", "of_which_eV": {"zero-point": 0.02, "spin–orbit": 0.07}}, "anion's_vertical_detachment_energy": {"eV": {"ωB97M-V": 3.17, "PBE0-D3(BJ)": 2.87, "r²SCAN-D4": 2.68, "B2GP-PLYP-D3(BJ)": 2.76, "CCSD(T)": 2.92}, "agreement": "They agree on its sign, and span 0.49 eV (15% of ωB97M-V's).", "of_which_eV": {"spin–orbit": 0.08}}, "the_ion's_relaxation_from_the_neutral's_structure_in_ωB97M-V_eV": -0.32, "the_extra_electron's_orbital_in_the_relaxed_anion_in_ωB97M-V": {"percent_on": {"Ta 5d": 68, "Br 4p": 26, "beyond the free atoms' filled and partly filled shells": 6}, "rms_radius_Å": 1.8, "without_that_electron_it_is_a": "singlet"}}, "breaking": {"a_threshold_is": "The least energy that an electron has to bring, for two parts at rest in their lowest forms. An ion can appear later than that, since no barrier or rate of breaking is calculated, and attachment happens only at the molecule's resonances, which aren't calculated either. A negative threshold means that the step gives out energy. To break a bond into neutrals or an ion pair, an electron usually has to excite the molecule first, which can take several eV more than the energy given. Only the breaks that are listed were calculated, and another, such as one within a ligand or the loss of H2 or HX, may need less.", "breaks": [{"parts": [{"species": "TaBr4", "name": "tantalum tetrabromide", "spins": {"TaBr4": "doublet", "TaBr4⁺": "singlet", "TaBr4⁻": "triplet"}, "in_ωB97M-V_eV": {"adiabatic ionisation energy": 7.06, "adiabatic electron affinity": 2.22}}, {"species": "Cl", "name": "chlorine atom", "spins": {"Cl": "doublet", "Cl⁺": "triplet", "Cl⁻": "singlet"}, "in_ωB97M-V_eV": {"adiabatic ionisation energy": 12.99, "adiabatic electron affinity": 3.59}}], "thresholds": [{"bond dissociation energy at 0 K": "TaClBr4 → TaBr4 + Cl", "eV": {"ωB97M-V": 3.4, "PBE0-D3(BJ)": 3.54, "r²SCAN-D4": 3.67, "B2GP-PLYP-D3(BJ)": 3.66, "CCSD(T)": 3.48}, "agreement": "They agree on its sign, and span 0.27 eV (8% of ωB97M-V's).", "of_which_eV": {"zero-point": -0.04, "spin–orbit": -0.08}}, {"dissociative ionisation": "e⁻ + TaClBr4 → TaBr4⁺ + Cl + 2 e⁻", "eV": {"ωB97M-V": 10.46, "PBE0-D3(BJ)": 10.42, "r²SCAN-D4": 10.44, "B2GP-PLYP-D3(BJ)": 10.37, "CCSD(T)": 10.36}, "agreement": "They agree on its sign, and span 0.10 eV (1% of ωB97M-V's).", "of_which_eV": {"zero-point": -0.03, "spin–orbit": -0.07}, "dissociation_energy_of_TaClBr4⁺_into_these_in_ωB97M-V_eV": 1.11}, {"dissociative ionisation": "e⁻ + TaClBr4 → TaBr4 + Cl⁺ + 2 e⁻", "eV": {"ωB97M-V": 16.39, "PBE0-D3(BJ)": 16.52, "r²SCAN-D4": 16.7, "B2GP-PLYP-D3(BJ)": 16.55, "CCSD(T)": 16.38}, "agreement": "They agree on its sign, and span 0.32 eV (2% of ωB97M-V's).", "of_which_eV": {"zero-point": -0.04, "spin–orbit": -0.05}, "dissociation_energy_of_TaClBr4⁺_into_these_in_ωB97M-V_eV": 7.03}, {"dissociative attachment": "e⁻ + TaClBr4 → TaBr4⁻ + Cl", "eV": {"ωB97M-V": 1.18, "PBE0-D3(BJ)": 1.49, "r²SCAN-D4": 1.69, "B2GP-PLYP-D3(BJ)": 1.69, "CCSD(T)": 1.37}, "agreement": "They agree on its sign, and span 0.51 eV (43% of ωB97M-V's).", "of_which_eV": {"zero-point": -0.06, "spin–orbit": -0.08}, "dissociation_energy_of_TaClBr4⁻_into_these_in_ωB97M-V_eV": 4.15}, {"dissociative attachment": "e⁻ + TaClBr4 → TaBr4 + Cl⁻", "eV": {"ωB97M-V": -0.19, "PBE0-D3(BJ)": 0.02, "r²SCAN-D4": 0.1, "B2GP-PLYP-D3(BJ)": 0.15, "CCSD(T)": -0.04}, "agreement": "They disagree on its sign, and span 0.34 eV (179% of ωB97M-V's).", "of_which_eV": {"zero-point": -0.04, "spin–orbit": -0.04}, "dissociation_energy_of_TaClBr4⁻_into_these_in_ωB97M-V_eV": 2.78}, {"ion pair": "e⁻ + TaClBr4 → TaBr4⁺ + Cl⁻ + e⁻", "eV": {"ωB97M-V": 6.88, "PBE0-D3(BJ)": 6.9, "r²SCAN-D4": 6.86, "B2GP-PLYP-D3(BJ)": 6.86, "CCSD(T)": 6.84}, "agreement": "They agree on its sign, and span 0.06 eV (1% of ωB97M-V's).", "of_which_eV": {"zero-point": -0.03, "spin–orbit": -0.03}}]}, {"parts": [{"species": "TaClBr3", "name": "tribromochlorotantalum", "spins": {"TaClBr3": "doublet", "TaClBr3⁺": "singlet", "TaClBr3⁻": "triplet"}, "in_ωB97M-V_eV": {"adiabatic ionisation energy": 7.11, "adiabatic electron affinity": 2.15}}, {"species": "Br", "name": "bromine atom", "spins": {"Br": "doublet", "Br⁺": "triplet", "Br⁻": "singlet"}, "in_ωB97M-V_eV": {"adiabatic ionisation energy": 11.71, "adiabatic electron affinity": 3.23}}], "thresholds": [{"bond dissociation energy at 0 K": "TaClBr4 → TaClBr3 + Br", "eV": {"ωB97M-V": 2.65, "PBE0-D3(BJ)": 2.91, "r²SCAN-D4": 3.03, "B2GP-PLYP-D3(BJ)": 3.06, "CCSD(T)": 2.83}, "agreement": "They agree on its sign, and span 0.41 eV (15% of ωB97M-V's).", "of_which_eV": {"zero-point": -0.03, "spin–orbit": -0.18}}, {"dissociative ionisation": "e⁻ + TaClBr4 → TaClBr3⁺ + Br + 2 e⁻", "eV": {"ωB97M-V": 9.76, "PBE0-D3(BJ)": 9.84, "r²SCAN-D4": 9.85, "B2GP-PLYP-D3(BJ)": 9.84, "CCSD(T)": 9.76}, "agreement": "They agree on its sign, and span 0.09 eV (1% of ωB97M-V's).", "of_which_eV": {"zero-point": -0.01, "spin–orbit": -0.17}, "dissociation_energy_of_TaClBr4⁺_into_these_in_ωB97M-V_eV": 0.4}, {"dissociative ionisation": "e⁻ + TaClBr4 → TaClBr3 + Br⁺ + 2 e⁻", "eV": {"ωB97M-V": 14.36, "PBE0-D3(BJ)": 14.66, "r²SCAN-D4": 14.84, "B2GP-PLYP-D3(BJ)": 14.73, "CCSD(T)": 14.5}, "agreement": "They agree on its sign, and span 0.48 eV (3% of ωB97M-V's).", "of_which_eV": {"zero-point": -0.03, "spin–orbit": -0.23}, "dissociation_energy_of_TaClBr4⁺_into_these_in_ωB97M-V_eV": 5.0}, {"dissociative attachment": "e⁻ + TaClBr4 → TaClBr3⁻ + Br", "eV": {"ωB97M-V": 0.5, "PBE0-D3(BJ)": 0.91, "r²SCAN-D4": 1.12, "B2GP-PLYP-D3(BJ)": 1.14, "CCSD(T)": 0.78}, "agreement": "They agree on its sign, and span 0.64 eV (128% of ωB97M-V's).", "of_which_eV": {"zero-point": -0.05, "spin–orbit": -0.18}, "dissociation_energy_of_TaClBr4⁻_into_these_in_ωB97M-V_eV": 3.47}, {"dissociative attachment": "e⁻ + TaClBr4 → TaClBr3 + Br⁻", "eV": {"ωB97M-V": -0.58, "PBE0-D3(BJ)": -0.36, "r²SCAN-D4": -0.3, "B2GP-PLYP-D3(BJ)": -0.17, "CCSD(T)": -0.44}, "agreement": "They agree on its sign, and span 0.41 eV (71% of ωB97M-V's).", "of_which_eV": {"zero-point": -0.03, "spin–orbit": -0.02}, "dissociation_energy_of_TaClBr4⁻_into_these_in_ωB97M-V_eV": 2.39}, {"ion pair": "e⁻ + TaClBr4 → TaClBr3⁺ + Br⁻ + e⁻", "eV": {"ωB97M-V": 6.53, "PBE0-D3(BJ)": 6.58, "r²SCAN-D4": 6.53, "B2GP-PLYP-D3(BJ)": 6.61, "CCSD(T)": 6.5}, "agreement": "They agree on its sign, and span 0.11 eV (2% of ωB97M-V's).", "of_which_eV": {"zero-point": -0.01, "spin–orbit": -0.01}}]}], "notes": ["In ωB97M-V the lowest dissociative ionisation here is e⁻ + TaClBr4 → TaClBr3⁺ + Br + 2 e⁻, at 9.76 eV. It's the lowest in the other methods too.", "In ωB97M-V the lowest dissociative attachment here is e⁻ + TaClBr4 → TaClBr3 + Br⁻, at -0.58 eV. It's the lowest in the other methods too."]}, "structures": [{"species": "TaClBr4", "spin": "singlet", "starts_relaxed": {"by the learned potential": 16, "by DFT": 6}, "in_ωB97X-D3(BJ)": {"parts": [{"part": "Ta", "count": 1, "Hirshfeld_charge_e": 0.5}, {"part": "Cl", "count": 1, "distances_Å": {"Ta–Cl": 2.308}, "Hirshfeld_charge_e": -0.15}, {"part": "Br", "count": 3, "distances_Å": {"Ta–Br": 2.414}, "Hirshfeld_charge_e": -0.07}, {"part": "Br", "count": 1, "distances_Å": {"Ta–Br": 2.459}, "Hirshfeld_charge_e": -0.14}], "angles_degrees": {"Br–Ta–Br": [90, 120], "Br–Ta–Cl": [90, 180]}, "zero_point_energy_eV": 0.133, "harmonic_wavenumbers_cm⁻¹": "38 40 103 103 118 141 142 228 267 296 296 378", "atoms_Å": "Ta 0.000 0.000 0.000; Cl 1.453 1.792 -0.082; Br 1.381 -1.034 1.689; Br -1.548 -1.908 0.090; Br 0.416 -0.437 -2.338; Br -1.786 1.487 0.652"}}, {"species": "TaClBr4⁺", "spin": "doublet", "⟨S²⟩_in_ωB97M-V": 0.76, "starts_relaxed": {"by the learned potential": 21, "by DFT": 10}, "in_ωB97X-D3(BJ)": {"parts": [{"part": "Ta", "count": 1, "Hirshfeld_charge_e": 0.54, "Hirshfeld_spin": 0.01}, {"part": "Cl", "count": 1, "distances_Å": {"Ta–Cl": 2.233}, "Hirshfeld_charge_e": -0.01, "Hirshfeld_spin": 0.0}, {"part": "Br", "count": 2, "distances_Å": {"Ta–Br": 2.35}, "Hirshfeld_charge_e": 0.09, "Hirshfeld_spin": 0.0}, {"part": "Br", "count": 1, "distances_Å": {"Ta–Br": 2.566}, "Hirshfeld_charge_e": 0.13, "Hirshfeld_spin": 0.5}, {"part": "Br", "count": 1, "distances_Å": {"Ta–Br": 2.524}, "Hirshfeld_charge_e": 0.15, "Hirshfeld_spin": 0.49}], "angles_degrees": {"Br–Ta–Br": [66, 94, 96, 109, 121, 126], "Br–Ta–Cl": [87, 101, 152]}, "zero_point_energy_eV": 0.137, "harmonic_wavenumbers_cm⁻¹": "11 70 87 96 120 130 173 181 261 317 333 439", "atoms_Å": "Ta 0.000 0.000 0.000; Cl 1.023 1.983 0.095; Br 1.354 -1.260 1.450; Br -2.040 -1.525 0.311; Br 0.425 -0.638 -2.216; Br -2.124 1.211 0.627"}}, {"species": "TaClBr4⁻", "spin": "doublet", "⟨S²⟩_in_ωB97M-V": 0.75, "starts_relaxed": {"by the learned potential": 21, "by DFT": 10}, "in_ωB97X-D3(BJ)": {"parts": [{"part": "Ta", "count": 1, "Hirshfeld_charge_e": 0.35, "Hirshfeld_spin": 0.78}, {"part": "Cl", "count": 1, "distances_Å": {"Ta–Cl": 2.309}, "Hirshfeld_charge_e": -0.2, "Hirshfeld_spin": 0.0}, {"part": "Br", "count": 2, "distances_Å": {"Ta–Br": 2.547}, "Hirshfeld_charge_e": -0.33, "Hirshfeld_spin": 0.06}, {"part": "Br", "count": 2, "distances_Å": {"Ta–Br": 2.476}, "Hirshfeld_charge_e": -0.24, "Hirshfeld_spin": 0.04}], "angles_degrees": {"Br–Ta–Br": [90, 115, 179], "Br–Ta–Cl": [91, 122]}, "zero_point_energy_eV": 0.117, "harmonic_wavenumbers_cm⁻¹": "36 47 90 90 91 98 141 191 232 242 257 376", "atoms_Å": "Ta 0.000 0.000 0.000; Cl -1.860 0.105 -1.364; Br -0.605 2.243 1.044; Br 0.649 -2.248 -1.008; Br 2.191 0.926 -0.687; Br -0.057 -1.041 2.245"}}], "run_times": ["search over shapes, conformers and spins, with the learned potential OrbMol-v2, 2 runs (5 to 6 atoms): 13 s each on 4 vCPUs (Intel Xeon).", "ωB97X-D3(BJ) relaxations of a neutral species, with its vibrations, and its single points in four functionals and with spin–orbit coupling, and its ions at that structure, its Hartree–Fock orbitals and its dipole in small fields, in PySCF, 3 runs (5 to 6 atoms): 1,538 to 3,024 s each on 8 vCPUs (AMD EPYC, Intel Xeon).", "CCSD(T) in a quadruple-zeta basis, in PySCF, 6 runs (6 atoms): 1,700 to 5,627 s each on 32 vCPUs (AMD EPYC, Intel Xeon).", "search over the ions' shapes, conformers and spins, with the learned potential OrbMol-v2, 3 runs (5 to 6 atoms): 25 to 35 s each on 4 vCPUs (AMD EPYC).", "ωB97X-D3(BJ) relaxations of a cation, with its vibrations, and its single points in four functionals and with spin–orbit coupling, in PySCF, 3 runs (5 to 6 atoms): 1,182 to 3,404 s each on 8 vCPUs (AMD EPYC).", "ωB97X-D3(BJ) relaxations of an anion, with its vibrations, and its single points in four functionals and with spin–orbit coupling, in PySCF, 3 runs (5 to 6 atoms): 3,077 to 4,408 s each on 8 vCPUs (AMD EPYC).", "ωB97X-D3(BJ) relaxations of a cation, with a single point in ωB97M-V, in PySCF (6 atoms): 120 s on 8 vCPUs (AMD EPYC).", "CCSD(T) in a quadruple-zeta basis, in PySCF, 12 runs (5 atoms): 322 to 3,537 s each on 16 vCPUs (AMD EPYC, Intel Xeon).", "ωB97X-D3(BJ) relaxations of a neutral species, with its vibrations, and its single points in four functionals and with spin–orbit coupling, and its ions at that structure, its Hartree–Fock orbitals and its dipole in small fields, in PySCF, 2 runs (1 atoms): 18 to 20 s each on 4 vCPUs (AMD EPYC).", "CCSD(T) in a quadruple-zeta basis, in PySCF, 6 runs (1 atoms): 6 to 16 s each on 4 vCPUs (AMD EPYC).", "ωB97X-D3(BJ) relaxations of a cation, with its vibrations, and its single points in four functionals and with spin–orbit coupling, in PySCF, 2 runs (1 atoms): 14 to 17 s each on 4 vCPUs (AMD EPYC).", "ωB97X-D3(BJ) relaxations of an anion, with its vibrations, and its single points in four functionals and with spin–orbit coupling, in PySCF, 2 runs (1 atoms): 13 to 22 s each on 4 vCPUs (AMD EPYC)."]}